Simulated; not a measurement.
{"formula": "MoSeS", "space_group": "P-6m2", "property": "point defect", "of": {"defect": "F on S's site"}, "method": {"name": "HSE06 supercell at one k-point, with the atoms held where r²SCAN+rVV10 left them after a search in PBEsol, and corrected for its size", "program": "VASP 6.6.1, with our DFT code for the band gap and the permittivities, and pydefect 0.10.1 for the correction", "known_error": "Twenty donors' levels were 0.13 eV from measured ones on average, but the eight deeper than 0.1 eV were 0.3 off and the worst 1.2."}, "notes": ["Charges from +1 to −1 were calculated, in a supercell of 54 atoms whose images lie 9.7 Å apart. There, at one mean-value k-point, away from Γ, VASP relaxed nine defect structures with PBEsol, and then, with r²SCAN+rVV10, the best at each charge that the defect held. A relaxation stops, often at its first step in the second functional, once it is predicted to gain under 4 meV more in the first or 8 meV in the second, and that gain is counted. One that runs out of steps may have up to 50 meV left. The size correction (after Kumagai and Oba) uses a static permittivity of 6.4 to 15.8 by axis.", "Only the nearest neighbours are listed, so longer bonds may be left out."], "caution": "The crystal's structure or ground state is in some doubt; see the notes after the results.", "values": {"host_band_gap_eV": 0.99, "stable_charges": [1, 0], "transition_levels": [{"charges": "+1/0", "above_valence_band_eV": 0.17, "below_conduction_band_eV": 0.81}]}, "structure": {"cell": {"a": 3.237, "c": 12.766}, "sites": [["Mo", "1a", 0, 0, 0], ["Mo", "1d", "1/3", "2/3", 0.5], ["Se", "2g", 0, 0, 0.3683], ["S", "2h", "1/3", "2/3", 0.1204]], "relaxed_in": "r²SCAN+rVV10", "starting_structure": "a calculated one from the Alexandria database"}, "ground_state": {"method": "r²SCAN+rVV10", "program": "our DFT code", "energy_above_hull_meV_per_atom": 13, "magnetic_order": "none"}, "notes_on_the_results": {"notes": ["VASP then ran HSE06 on four of the defect's structures and on the perfect cell, with the atoms held. Those are the states that were stable in r²SCAN or might become so, and the hybrid hasn't tested any other charge. The valence-band top is the perfect cell's highest level, moved by r²SCAN's step from its k-point to the true top, and the gap of 1.0 eV is HSE06's by our DFT code.", "As the Fermi level rises through the gap, the defect's charge goes from +1 to 0. (+1/0) lies 0.17 eV above the valence-band top and 0.81 eV below the conduction-band bottom. No negative state was found to be stable in the gap (though the crossing (0/−1) lies only 0.26 eV inside the conduction band).", "Counting from the valence-band top, the study from r²SCAN+rVV10's energies, in the same gap, has (+1/0) at 0.33 eV.", "At a charge of +1, it has 3 Mo at 2.24 Å, where S had 3 Mo at 2.42 Å, and lies 0.3 Å off the site. At a charge of 0, with one unpaired electron and 77% of the atoms' spin on one Mo, it has 2 Mo at 2.16 Å, where S had 3 Mo at 2.42 Å (of which 1 Mo is now 2.76 Å away), and lies 0.4 Å off the site.", "The remaining notes are on the crystal's structure and ground state.", "At its size, the gap in r²SCAN+rVV10 is typically 20 to 40% too narrow, by our tests, and can be under half the real one."]}, "run_times": {"this_property": ["Our DFT code, r²SCAN single point, 2 runs (6 atoms): 5 s (98 k-points) and 7 s (432 k-points) on 4 vCPUs (AMD EPYC).", "Our DFT code, r²SCAN single point with band energies, 3 runs (6 atoms): from 6 s (300 k-points, bands at 13 k-points) to 13 s (300 k-points, bands at 124 k-points) on 4 vCPUs (AMD EPYC), summing to 30 s.", "Our DFT code, HSE06 single point with band energies (6 atoms, 243 k-points, bands at 2 k-points): 40 s on 16 vCPUs (AMD EPYC).", "Our DFT code, HSE06 single point (6 atoms, 243 k-points): 28 s on 16 vCPUs (AMD EPYC).", "Our DFT code, r²SCAN DFPT Γ-point phonons, permittivity and Born charges with their ground state (6 atoms, 300 k-points, further k-points of its own for the field's response): 24 s on 16 vCPUs (AMD EPYC).", "pydefect, finite-size charge corrections, 17 runs: 2 to 6 s each on 4 vCPUs (AMD EPYC), summing to 44 s.", "Its runs, timed or not, include those on the perfect crystal, and the semilocal search for the defect's structures."]}}